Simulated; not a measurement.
{"formula": "YSnF7", "space_group": "P2_1/c", "property": "Raman spectrum", "method": {"name": "harmonic modes at Γ, from force constants, Born charges and Raman tensors by perturbation theory in r²SCAN, with Placzek's formula for a powder's areas at 532 nm and 300 K, off resonance", "program": "The DFT code, with our own scripts for the modes, their symmetries and their areas", "known_error": "In our tests on 40 insulators, half of 110 measured Raman lines were met within 1.4%, and nine in ten within 7%; the line of largest area was the one that is measured strongest in 8 of 10 crystals (whose spectra we took from memory), and no efficiency was set against a measured one."}, "notes": ["Strongest means of largest area. Widths aren't calculated, and a narrow line may stand taller.", "Only a few kinds of bond are examined in naming a mode's motion, so it may also stretch others.", "The values leave out spin–orbit coupling.", "The remaining notes are on the crystal's structure and ground state.", "The gap of a halide in r²SCAN is typically 25 to 35% too narrow, by our tests."], "values": {"lines_allowed_by_symmetry": 54, "strongest_line_cm-1": 634, "strongest_line_percent_of_area": 41, "strongest_line_efficiency_1e-9_per_cm_per_sr": 32, "total_efficiency_1e-9_per_cm_per_sr": 78, "lines": [{"frequency_cm-1": 62, "symmetry": "Bg", "area_percent_of_strongest": "<1", "kinetic_energy_and_motion": "F 82%"}, {"frequency_cm-1": 70, "symmetry": "Ag", "area_percent_of_strongest": 3, "kinetic_energy_and_motion": "F 57%, Sn 30%"}, {"frequency_cm-1": 73, "symmetry": "Bg", "area_percent_of_strongest": "<1", "kinetic_energy_and_motion": "F 93%"}, {"frequency_cm-1": 78, "symmetry": "Ag", "area_percent_of_strongest": 2, "kinetic_energy_and_motion": "F 65%, Sn 26%"}, {"frequency_cm-1": 84, "symmetry": "Bg", "area_percent_of_strongest": "<1", "kinetic_energy_and_motion": "F 50%, Sn 33%, Y 17%"}, {"frequency_cm-1": 95, "symmetry": "Ag", "area_percent_of_strongest": "<1", "kinetic_energy_and_motion": "F 67%, Y 18%, Sn 16%"}, {"frequency_cm-1": 96, "symmetry": "Bg", "area_percent_of_strongest": "<1", "kinetic_energy_and_motion": "F 71%, Y 17%"}, {"frequency_cm-1": 104, "symmetry": "Ag", "area_percent_of_strongest": 3, "kinetic_energy_and_motion": "F 73%, Sn 18%"}, {"frequency_cm-1": 110, "symmetry": "Bg", "area_percent_of_strongest": "<1", "kinetic_energy_and_motion": "F 41%, Sn 33%, Y 26%"}, {"frequency_cm-1": 119, "symmetry": "Ag", "area_percent_of_strongest": 6, "kinetic_energy_and_motion": "F 67%, Sn 19%"}, {"frequency_cm-1": 126, "symmetry": "Ag", "area_percent_of_strongest": "<1", "kinetic_energy_and_motion": "F 77%"}, {"frequency_cm-1": 126, "symmetry": "Bg", "area_percent_of_strongest": "<1", "kinetic_energy_and_motion": "F 69%, Sn 24%"}, {"frequency_cm-1": 134, "symmetry": "Ag", "area_percent_of_strongest": 6, "kinetic_energy_and_motion": "F 76%"}, {"frequency_cm-1": 145, "symmetry": "Ag", "area_percent_of_strongest": 1, "kinetic_energy_and_motion": "F 71%, Sn 16%"}, {"frequency_cm-1": 148, "symmetry": "Bg", "area_percent_of_strongest": 1, "kinetic_energy_and_motion": "F 71%, Y 18%"}, {"frequency_cm-1": 154, "symmetry": "Bg", "area_percent_of_strongest": "<1", "kinetic_energy_and_motion": "F 54%, Sn 35%"}, {"frequency_cm-1": 157, "symmetry": "Ag", "area_percent_of_strongest": 1, "kinetic_energy_and_motion": "F 63%, Y 28%"}, {"frequency_cm-1": 172, "symmetry": "Bg", "area_percent_of_strongest": "<1", "kinetic_energy_and_motion": "F 73%"}, {"frequency_cm-1": 174, "symmetry": "Ag", "area_percent_of_strongest": 4, "kinetic_energy_and_motion": "F 47%, Y 45%"}, {"frequency_cm-1": 189, "symmetry": "Ag", "area_percent_of_strongest": 4, "kinetic_energy_and_motion": "F 79%"}, {"frequency_cm-1": 193, "symmetry": "Bg", "area_percent_of_strongest": "<1", "kinetic_energy_and_motion": "F 65%, Y 29%"}, {"frequency_cm-1": 199, "symmetry": "Bg", "area_percent_of_strongest": "<1", "kinetic_energy_and_motion": "F 84%, Y 16%"}, {"frequency_cm-1": 202, "symmetry": "Ag", "area_percent_of_strongest": "<1", "kinetic_energy_and_motion": "F 93%"}, {"frequency_cm-1": 204, "symmetry": "Bg", "area_percent_of_strongest": "<1", "kinetic_energy_and_motion": "F 87%"}, {"frequency_cm-1": 207, "symmetry": "Ag", "area_percent_of_strongest": "<1", "kinetic_energy_and_motion": "F 84%"}, {"frequency_cm-1": 230, "symmetry": "Ag", "area_percent_of_strongest": 12, "kinetic_energy_and_motion": "F 73%, Y 26%"}, {"frequency_cm-1": 232, "symmetry": "Bg", "area_percent_of_strongest": 1, "kinetic_energy_and_motion": "F 70%, Y 22%"}, {"frequency_cm-1": 249, "symmetry": "Bg", "area_percent_of_strongest": "<1", "kinetic_energy_and_motion": "F 86%"}, {"frequency_cm-1": 253, "symmetry": "Bg", "area_percent_of_strongest": 4, "kinetic_energy_and_motion": "F 92%"}, {"frequency_cm-1": 255, "symmetry": "Ag", "area_percent_of_strongest": 2, "kinetic_energy_and_motion": "F 75%, Sn 24%"}, {"frequency_cm-1": 259, "symmetry": "Ag", "area_percent_of_strongest": 7, "kinetic_energy_and_motion": "F 98%"}, {"frequency_cm-1": 265, "symmetry": "Bg", "area_percent_of_strongest": 5, "kinetic_energy_and_motion": "F 83%"}, {"frequency_cm-1": 277, "symmetry": "Ag", "area_percent_of_strongest": 11, "kinetic_energy_and_motion": "F 98%"}, {"frequency_cm-1": 289, "symmetry": "Bg", "area_percent_of_strongest": 2, "kinetic_energy_and_motion": "F 65%, Y 19%, Sn 15%"}, {"frequency_cm-1": 294, "symmetry": "Ag", "area_percent_of_strongest": 5, "kinetic_energy_and_motion": "F 95%"}, {"frequency_cm-1": 297, "symmetry": "Ag", "area_percent_of_strongest": 3, "kinetic_energy_and_motion": "F 50%, Y 32%, Sn 18%"}, {"frequency_cm-1": 297, "symmetry": "Bg", "area_percent_of_strongest": "<1", "kinetic_energy_and_motion": "F 67%, Y 28%"}, {"frequency_cm-1": 301, "symmetry": "Bg", "area_percent_of_strongest": "<1", "kinetic_energy_and_motion": "F 73%, Sn 16%"}, {"frequency_cm-1": 316, "symmetry": "Bg", "area_percent_of_strongest": "<1", "kinetic_energy_and_motion": "F 85%"}, {"frequency_cm-1": 327, "symmetry": "Ag", "area_percent_of_strongest": 4, "kinetic_energy_and_motion": "F 52%, Y 35%"}, {"frequency_cm-1": 401, "symmetry": "Ag", "area_percent_of_strongest": 2, "kinetic_energy_and_motion": "F 93%"}, {"frequency_cm-1": 452, "symmetry": "Bg", "area_percent_of_strongest": "<1", "kinetic_energy_and_motion": "F 92%"}, {"frequency_cm-1": 463, "symmetry": "Ag", "area_percent_of_strongest": 13, "kinetic_energy_and_motion": "F 100%; stretches Sn–F"}, {"frequency_cm-1": 471, "symmetry": "Bg", "area_percent_of_strongest": 18, "kinetic_energy_and_motion": "F 99%; stretches Sn–F"}, {"frequency_cm-1": 482, "symmetry": "Bg", "area_percent_of_strongest": 1, "kinetic_energy_and_motion": "F 99%; stretches Sn–F"}, {"frequency_cm-1": 485, "symmetry": "Ag", "area_percent_of_strongest": 5, "kinetic_energy_and_motion": "F 99%; stretches Sn–F"}, {"frequency_cm-1": 546, "symmetry": "Ag", "area_percent_of_strongest": 3, "kinetic_energy_and_motion": "F 84%, Sn 16%; stretches Sn–F"}, {"frequency_cm-1": 547, "symmetry": "Bg", "area_percent_of_strongest": "<1", "kinetic_energy_and_motion": "F 83%, Sn 17%; stretches Sn–F"}, {"frequency_cm-1": 556, "symmetry": "Ag", "area_percent_of_strongest": 4, "kinetic_energy_and_motion": "F 84%, Sn 16%; stretches Sn–F"}, {"frequency_cm-1": 559, "symmetry": "Bg", "area_percent_of_strongest": "<1", "kinetic_energy_and_motion": "F 84%, Sn 16%; stretches Sn–F"}, {"frequency_cm-1": 570, "symmetry": "Ag", "area_percent_of_strongest": 2, "kinetic_energy_and_motion": "F 81%, Sn 19%; stretches Sn–F"}, {"frequency_cm-1": 626, "symmetry": "Bg", "area_percent_of_strongest": "<1", "kinetic_energy_and_motion": "F 96%; stretches Sn–F"}, {"frequency_cm-1": 634, "symmetry": "Ag", "area_percent_of_strongest": 100, "kinetic_energy_and_motion": "F 99%; stretches Sn–F"}, {"frequency_cm-1": 641, "symmetry": "Bg", "area_percent_of_strongest": "<1", "kinetic_energy_and_motion": "F 85%; stretches Sn–F"}], "optical_modes_by_where_symmetry_allows_them": {"Raman": "27Ag + 27Bg", "infrared": "26Au + 25Bu"}, "mean_electronic_permittivity": 2.19}, "structure": {"cell": {"a": 8.868, "b": 5.563, "c": 11.966, "beta": 117.62}, "sites": [["Y", "4e", 0.1866, 0.2416, 0.2654], ["Sn", "4e", 0.2719, 0.7433, 0.0431], ["F", "4e", 0.0226, 0.7415, 0.9462], ["F", "4e", 0.0327, 0.5864, 0.7332], ["F", "4e", 0.2558, 0.5448, 0.1741], ["F", "4e", 0.2723, 0.0252, 0.1426], ["F", "4e", 0.2782, 0.055, 0.4553], ["F", "4e", 0.2908, 0.5492, 0.4171], ["F", "4e", 0.479, 0.2268, 0.3605]], "relaxed_in": "r²SCAN", "starting_structure": "a calculated one from the Materials Project"}, "ground_state": {"method": "r²SCAN", "program": "dft", "energy_above_hull_meV_per_atom": 0, "magnetic_order": "none"}, "notes_on_the_results": {"notes": ["In the vibration at 634 cm⁻¹, with the largest move of an atom taken as 0.1 Å, the first-order changes of length include +0.06 to +0.10 Å for Sn–F (1.96 to 1.98 Å long) and −0.11 to 0.00 Å for Y–F (2.17 to 2.35 Å long, and changing most at 2.30).", "For the three strongest lines, the sites with at least 15% of the kinetic energy are: F7 (24%), F3 (22%) and F4 (19%) in the Ag line at 634 cm⁻¹; F3 (30%), F6 (30%), F5 (18%) and F4 (17%) in the Bg line at 471 cm⁻¹; F7 (28%), F5 (28%), F4 (23%) and F1 (21%) in the Ag line at 463 cm⁻¹. An element's sites are numbered in the structure's order.", "A separate calculation of its harmonic spectrum, by frozen waves, found no imaginary mode at its own wavevectors."]}, "run_times": {"this_property": ["r²SCAN DFPT Γ-point phonons, permittivity and Born charges with their ground state (36 atoms, 24 k-points, further k-points of its own for the field's response): 2.0 min on 16 vCPUs (AMD EPYC).", "r²SCAN DFPT Raman tensors and χ⁽²⁾ with their ground state (36 atoms, 12 k-points, 24-point k-mesh for the density and further k-points of its own for the field's response): 81 s on 16 vCPUs (AMD EPYC).", "Together these used 54 vCPU-minutes."]}}